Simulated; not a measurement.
{"formula": "ScHfTi", "space_group": "P-6m2", "property": "plasma frequency and Fermi velocity", "method": {"name": "r²SCAN", "program": "The DFT code and BoltzTraP2 26.3.1", "known_error": "In our tests on 28 metals, its plasma frequencies missed the measured ones by 13% in the median and were mostly too high, most of all in the magnets Fe and FeSn, at 1.7 and 2.6 times the measured."}, "notes": ["BoltzTraP2 interpolated the bands from 264 irreducible k-points. The sums over the Fermi surface are at 300 K, without spin–orbit coupling. The plasma frequency is Drude's, unscreened. All electrons are taken to have one mean free path λ, which isn't calculated. Correlations that make electrons heavier are left out.", "These are the figures of the magnetic order that is given, and can change much with that order.", "The remaining notes are on the crystal's structure and ground state.", "r²SCAN can give a metal moments that are too large, or that the real one lacks, and can choose the wrong order."], "values": {"plasma_frequency_eV": 3.31, "rms_fermi_velocity_1e5_m_per_s": 3.26, "resistivity_times_mean_free_path_1e-16_ohm_m2": 15.5, "lowest_plasma_frequency_eV": 3.01, "highest_plasma_frequency_eV": 3.84, "resistivity_times_mean_free_path_along_best_axis_1e-16_ohm_m2": 11.7, "resistivity_times_mean_free_path_along_worst_axis_1e-16_ohm_m2": 18.5, "spin_polarisation_of_current_percent": -46}, "structure": {"cell": {"a": 4.854, "c": 3.07}, "sites": [["Sc", "1a", 0, 0, 0], ["Hf", "1d", "1/3", "2/3", 0.5], ["Ti", "1e", "2/3", "1/3", 0]], "relaxed_in": "r²SCAN", "starting_structure": "a calculated one from the Alexandria database"}, "ground_state": {"method": "r²SCAN", "program": "dft", "energy_above_hull_meV_per_atom": 68, "magnetic_order": "ferromagnetic"}, "notes_on_the_results": {"notes": ["The plasma frequency is 3.01 eV in the ab plane and 3.84 along c, with a root mean square of 3.31.", "The resistivity times λ is 18.5 × 10⁻¹⁶ Ω m² in the ab plane and 11.7 along c, with a harmonic mean of 15.5.", "The mean plasma frequency is 1.72 eV for the majority spin and 2.83 eV for the minority spin, which add in squares. In these sums the two spins have 0.29 and 0.53 states per eV and atom, with root-mean-square velocities of 2.84 and 3.46 × 10⁵ m/s. With one relaxation time, the current's spin polarisation is 46%, in favour of the minority spin."]}, "run_times": {"this_property": ["r²SCAN single point with band energies, 2 runs (3 atoms, 4,704 k-points, spin-polarised): 82 s (bands at 112 k-points) and 1.7 min (bands at 264 k-points) on 4 vCPUs (Intel Xeon).", "r²SCAN single point with band energies (3 atoms, 4,704 k-points, bands at 320 k-points, spin-polarised): 30 s on 16 vCPUs (Intel Xeon).", "BoltzTraP2, band interpolation and Boltzmann transport, 2 runs (3 atoms, 8 bands): 7 s (112 irreducible k-points) and 7 s (264 irreducible k-points) on 4 vCPUs (AMD EPYC).", "Together these used 21 vCPU-minutes."]}}